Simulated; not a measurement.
{"formula": "Ir2ZnB2", "space_group": "I4/mmm", "property": "orbital make-up of the electronic states", "method": {"name": "r²SCAN, with Löwdin's projections of the states", "program": "our DFT code", "known_error": "In our tests on 61 crystals, our DFT code and VASP agreed within 0.05 eV on a centre and 1 point on a share nine times in ten, but another choice of orbitals often changes a share by 10 to 60% of itself, and typically moves a centre by 0.1 eV, or by 0.3 for an early metal's d and 0.7 for a metal's p."}, "notes": ["Our DFT code projects the states on free atoms' orbitals, made orthogonal by Löwdin's method, and our own script averages over energy, so counts and shares are approximate.", "A shell's centre is the mean energy of the middle 80% of its filled states, over all its element's atoms, and its marks are the means around their 10% and 90% points. Its count includes its share of the bonds, so a formally empty shell has one too.", "In our tests against measurement (in arXiv:1505.05245 and arXiv:2007.11150), r²SCAN put the d states of Zn and Cd 1.6 to 3.2 eV too high.", "Energies are from the Fermi level, and states are counted down to −12 eV, or −17 for Zn 3d and B 2p. A shell may have gaps between its marks, so its centre is a mean and needn't be a level. Weight in a distant band can pull a mark far out, and the centre too.", "Densities of states are of both spins, and are converged to about 5%, except beside narrow peaks and in dips. Those at the Fermi level are averaged over about 0.1 eV, so beside a steep edge they take in its tail.", "The rest of the states lies in shells that aren't named, such as most elements' outer s, or in no orbital, as between the atoms. Most metals' empty p shells aren't projected on, so their neighbours' counts and shares take in part of that weight.", "These states are calculated without spin–orbit coupling, which would split Ir 5d."], "values": {"filled_shells": {"Ir 5d": {"electrons_per_atom": 8.0, "centre_eV": -4.37, "lower_mark_eV": -7.8, "upper_mark_eV": -1.9}, "Zn 3d": {"electrons_per_atom": 10.0, "centre_eV": -7.87, "lower_mark_eV": -8.3, "upper_mark_eV": -6.7}, "B 2p": {"electrons_per_atom": 2.4, "centre_eV": -6.19, "lower_mark_eV": -11.1, "upper_mark_eV": -2.2}}, "states_at_the_fermi_level_per_eV_per_atom": 0.13, "mean_states_per_eV_per_atom_in_ranges_from_the_fermi_level": {"−1.5 to 0 eV": 0.15, "−0.3 to 0 eV": 0.097, "0 to 0.3 eV": 0.27, "0 to 1.5 eV": 0.35}, "shares_at_the_fermi_level_percent": {"Ir 5d": 74, "B 2p": 10, "Zn 3d": 1, "the rest": 15}, "states_at_the_fermi_level_per_eV_per_atom_of_its_element": {"Ir 5d": 0.25, "Zn 3d": 0.004, "B 2p": 0.033}}, "structure": {"cell": {"a": 2.967, "c": 12.608}, "sites": [["Ir", "4e", 0, 0, 0.3729], ["Zn", "2a", 0, 0, 0], ["B", "4d", 0, 0.5, 0.25]], "relaxed_in": "r²SCAN", "starting_structure": "a measured one from the Crystallography Open Database"}, "ground_state": {"method": "r²SCAN", "program": "our DFT code", "energy_above_hull_meV_per_atom": 0, "magnetic_order": "none"}, "notes_on_the_results": {"notes": ["Within 1.5 eV of the Fermi level the density of states, per eV and atom and averaged over about 0.1 eV, is highest (0.42) at the lower end of that range. Within 1.5 eV of the Fermi level it is lowest (0.070) at −0.50 eV."]}, "run_times": {"this_property": ["Our DFT code, r²SCAN single point with density of states (5 atoms, 12×12×12 k-mesh, 23×23×23 k-mesh for the density of states): 15 s on 16 vCPUs (AMD EPYC)."]}}